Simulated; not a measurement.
{"material": "P-6m2 WN(10-10) on Pm-3m NbO(100)", "family": "joints between two conductors", "design": {"substrate": "NbO", "film": "WN", "fit": 1}, "method": "One abrupt interface between two stoichiometric slabs in vacuum, at 0 K, with the film strained to the substrate. Indices are on the axes of each space group's standard setting. Each crystal was relaxed beforehand in r²SCAN+rVV10 in VASP. The learned potential PET-MAD ranked its faces and endings, and with D3 chose the arrangement, and but for magnetic metals and some other magnets set the film's thinning and inner displacements and each slab's far face, which DFT holds as they are. r²SCAN+rVV10 in our DFT code (PAW, 480 eV, dipole correction) relaxed up to 6 Å on each side of the interface, and the same atoms of each slab alone, for up to three pairs of endings. The values are those of the pair with the highest work of separation less the cost of its two cuts, which is the potential's less what the bare slabs gain in DFT.", "check_against_measurements": {"summary": "The works were compared with published values for 30 pairs. The 6 pairs of solid elements, whose values rest on estimated surface energies, were 0.27 J/m² off (root mean square), but the 24 of a metal on a carbide, nitride or boride, mostly measured as liquid drops and then raised by 28% (the median by which the solid metals' calculated surface energies exceed their liquids' measured surface tensions), were 1.3 J/m² too high on average, and their differences hardly beat predicting none (1.15 against 1.26 J/m²). The work functions of 41 faces, nearly all of elements, were 0.31 eV off, and 0.11 eV too low on average. Works between other compounds, and the distance, are unchecked. About a fifth of the library was added after this comparison: most of its magnets, ordered alloys and semimetals, every crystal of over 24 atoms, and those with Pr, Nd or a noble gas.", "properties": {"work of separation": {"bar": "missed, with an error in a change of 1.18 J/m², against a bar of 0.45 and 1.44 for predicting no change", "least_change_taken_as_resolved": "1.45 J/m²"}, "contact potential": {"bar": "missed, with an error in a change of 0.41 eV, against a bar of 0.30 and 0.82 for predicting no change", "least_change_taken_as_resolved": "0.45 eV"}}}, "warnings": ["Nothing tests how far the two crystals would react in time, or whether this interface could be grown. Other faces, endings or oxygen contents can give very different values."], "substrate": {"formula": "NbO", "space_group": "Pm-3m", "lattice_lengths_A": [4.208, 4.208, 4.208], "face": "(100)", "cells_in_the_ending": 1, "outer_planes_before_relaxing": "Nb₂O, NbO₂ at 2.1 Å", "on_the_relaxed_bare_face": "each element's outermost atom lies at a depth of 0.0 Å for O and 0.4 Å for Nb", "bare_work_function_eV": 3.37}, "film": {"formula": "WN", "space_group": "P-6m2", "lattice_lengths_A": [2.845, 2.845, 2.888], "face": "(10-10)", "cells_in_the_ending": 1, "outer_planes_before_relaxing": "N, W at 0.8 Å, N at 2.5 Å", "on_the_relaxed_bare_face": "each element's outermost atom lies at a depth of 0.0 Å for N and 0.7 Å for W", "note": "The lattice lengths are the unstrained crystal's, and the bare levels the strained film's.", "bare_work_function_eV": 5.11}, "fit": "2 cells of WN(10-10) on 1 of NbO(100), with [1-213] along [010], in 17.7 Å² and 38 atoms; the film is strained by +4.6% and +3.0% in the plane and −2.4% along its normal", "values": {"work_of_separation_J_per_m2": 5.18, "shortest_distance_across_A": 2.28, "contact_potential_eV": 1.74}, "standard_errors": {}, "definitions": {"work_of_separation_J_per_m2": "The energy to part the interface into two relaxed slabs, with the film still strained.", "shortest_distance_across_A": "The shortest distance between an atom of the substrate and one of the film.", "contact_potential_eV": "The film's work function less the substrate's, on the bare faces that join."}, "search": ["the learned potential PET-MAD, with D3's dispersion, relaxed 32 placings of 2 pairs of endings, and has a work of separation of 4.85 J/m² for this one", "NbO ends, before relaxing and in one cell of its face, in Nb₂O, NbO₂ at 2.1 Å", "WN ends, before relaxing and in one cell of its face, in N, W at 0.8 Å, N at 2.5 Å"], "other_endings": [], "bonding": "shortest distance across 2.28 Å (N–Nb, the film's atom first); contacts within 1.17 times their covalent radii and 0.7 Å of both atoms' shortest: N–Nb 22.6 per nm² at 2.28 Å, W–Nb 22.6 per nm² at 2.92 Å", "structure": {"cell_A": [[4.208, 0.0, 0.0], [0.0, 4.208, 0.0], [0.0, 0.0, 35.84]], "symbols": "Nb O O Nb Nb O Nb O O Nb Nb O Nb O O Nb Nb O W N W N W N W N W N W N W N W N W N W N", "substrate_atoms": 18, "positions_from_the_learned_potential_A": [[2.1, 2.12, 6.8], [2.1, 0.01, 6.67], [4.2, 2.11, 6.67], [4.2, 2.11, 8.69], [2.1, 4.2, 8.69], [4.2, 0.01, 8.86], [2.1, 2.11, 10.96], [2.09, 0.01, 10.88], [4.2, 2.11, 10.88], [0.0, 2.11, 13.0], [2.1, 4.2, 13.0], [4.21, 0.01, 12.97], [2.11, 2.11, 15.04], [2.1, 0.0, 15.09], [0.0, 2.11, 15.09], [0.0, 2.1, 17.24], [2.11, 4.21, 17.24], [0.0, 0.0, 16.78], [3.16, 3.16, 29.17], [3.16, 1.05, 28.56], [2.11, 2.1, 26.93], [2.1, 0.0, 26.08], [3.15, 3.16, 24.49], [3.15, 1.05, 23.7], [2.1, 2.1, 22.08], [2.1, 4.21, 21.35], [3.16, 3.15, 19.71], [3.15, 1.07, 18.95], [1.06, 1.05, 29.17], [1.06, 3.16, 28.56], [0.01, 0.0, 26.93], [0.0, 2.11, 26.08], [1.05, 1.05, 24.49], [1.05, 3.16, 23.7], [4.2, 0.0, 22.08], [4.21, 2.1, 21.35], [1.05, 1.05, 19.71], [1.07, 3.15, 18.95]], "relaxed_positions_A": [[2.1, 2.12, 6.8], [2.1, 0.01, 6.67], [4.2, 2.11, 6.67], [4.2, 2.11, 8.69], [2.1, 4.2, 8.69], [4.2, 0.01, 8.86], [2.1, 2.11, 10.96], [2.09, 0.01, 10.88], [4.2, 2.11, 10.88], [-0.01, 2.11, 12.98], [2.1, 4.21, 12.98], [4.2, 0.0, 13.02], [2.1, 2.11, 15.09], [2.1, 0.0, 15.07], [-0.0, 2.11, 15.07], [-0.0, 2.11, 17.2], [2.1, 4.21, 17.2], [-0.0, 0.0, 16.75], [3.16, 3.16, 29.18], [3.16, 1.05, 28.56], [2.11, 2.11, 26.94], [2.1, 0.01, 26.09], [3.15, 3.16, 24.5], [3.15, 1.05, 23.71], [2.1, 2.11, 22.06], [2.1, 4.21, 21.34], [3.16, 3.17, 19.72], [3.14, 1.06, 18.93], [1.05, 1.06, 29.18], [1.06, 3.16, 28.56], [0.01, 0.0, 26.94], [-0.0, 2.11, 26.09], [1.05, 1.06, 24.5], [1.05, 3.16, 23.71], [4.2, 0.0, 22.06], [4.2, 2.11, 21.34], [1.04, 1.05, 19.72], [1.06, 3.15, 18.93]], "largest_force_eV_per_A": 0.058}, "run_times": ["structure search with the learned potential PET-MAD and D3 (38 atoms): 80 s on 16 vCPUs (Intel Xeon).", "r²SCAN+rVV10 relaxation of a slab in our DFT code, 3 runs (18 to 38 atoms): 34 to 123 s each on 16 vCPUs (AMD EPYC, Intel Xeon).", "r²SCAN+rVV10 single point of a slab in our DFT code, 3 runs (18 to 38 atoms): 12 to 49 s each on 16 vCPUs (AMD EPYC, Intel Xeon)."]}